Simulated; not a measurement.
{"step": "Si• + H₂O → Si–OH + H", "site": "a dangling bond on Si, backed by two Ge and one O", "place": "0.4 Å into the Si₀.₇₅Ge₀.₂₅ from interface 4, the lower (001) face of Si₀.₇₅Ge₀.₂₅ under SiO₂", "stack": "HfO₂/SiO₂ on Si₀.₇₅Ge₀.₂₅(001)", "series": ["a molecule that passivates one dangling bond and frees an H atom (at H114, a dangling bond on Si, backed by two Ge and one O) in a stack of HfO₂/SiO₂ on Si₀.₇₅Ge₀.₂₅(001), by the molecule", "the step X• + H₂O → X–OH + H (X is the site's own atom), at the dangling bonds in a stack of HfO₂/SiO₂ on Si₀.₇₅Ge₀.₂₅(001)", "X• + H₂O → X–OH + H (X is the site's own atom), at the dangling bond that H114 leaves in a stack of HfO₂/SiO₂ on Si(001), and in stacks of the same bonding, by the channel's share of Ge"], "model": "The clean cell has 289 atoms and is 10.9 × 10.9 Å in the plane. It repeats 16 Å of Si₀.₇₅Ge₀.₂₅, 6 Å of amorphous SiO₂, 10 Å of amorphous HfO₂ and 6 Å of amorphous SiO₂, with no vacuum. The cell is a periodic stack of 16 Å of Si₀.₇₅Ge₀.₂₅(001), at Si's r²SCAN lattice in the plane, and 10 Å of amorphous HfO₂, of about 9.5 g/cm³, with 6 Å of amorphous SiO₂ between them on each side. The alloy is ordered, and its outermost plane on each face is all Si. The channel's two faces have 24 Si–O and 4 Si–H bonds, and 2 Si–Si between their own atoms. The film has just enough oxygen to close every shell. The learned potentials NEP89 and PET-MAD melted the film and cooled it over about 160 ps, with restraints that kept the faces' chosen bonds, the layers and a small dipole, and kept it from crystallising. It was chosen from several such quenches for a clean gap and a weak field in the channel, in r²SCAN, as HfO₂/SiO₂ on Si(001), whose elements were then changed. r²SCAN made and undid 12 defects in it, to let it settle, and relaxed its atoms and its period. A real interface has many local structures, and this is only one model.", "method": "Plane-wave PAW DFT in our DFT code, with waves that fade out about a cutoff of 510 eV and end at 561, the one k-point (¼, ¼, ¼) and 0.01 eV of Gaussian smearing. A model of springs sketched routes for this step, with its possible partners and the sides from which they meet. A learned potential followed those, and proposed 4 routes. The meta-GGA r²SCAN took a single point at each one's top, and relaxed the ends of each, with all atoms free in a fixed lattice. It ran a climbing-image nudged elastic band of five inner images on 2 of them, and the one with about the lowest top is given, with a preference for the named bonds and for low ends. The screened hybrid HSE06 then relaxed that route's ends and band again. The values in the double range-separated hybrid HISS and the long-range corrected hybrid LC-ωPBE are single points on HSE06's structures. The values in r²SCAN+rVV10 and the GGA RPBE are single points on r²SCAN's structures. The periodic images of each stage's fitted dipole are removed by this study's own model of layered dielectrics. Every functional's start, top and end were solved with a search for lower electronic states. This is one step at one site of one model, and another mechanism can be lower. The energies have no vibrations, tunnelling or temperature.", "known_errors": "Against 10 measured activation energies of H₂'s reaction with dangling bonds and of the H's loss, with zero-point terms, HSE06 was 0.35 eV off on average (16% of their size). That missed our marks, but beat predicting no change between like cases. The others' mean misses were: HISS 0.36 eV (17%), r²SCAN 0.39 eV (18%). At the Si and Ge of a channel, its barriers counted from H₂ in the gas were on average 0.33 eV too low (21%), and its energies to free an H atom 0.48 eV too high (18%). Some of the measured barriers count from H₂ dissolved in the oxide, which could move that first error by 0.1 eV (6%) either way. Those are all in Si, SiGe, SiC or SiO₂, and no other material's, passivant's or step's energy was checked. In 162 cases drawn at random, a wider search from another seed found a top over 0.1 eV lower in r²SCAN for 11, by up to 1.05 eV (65% of its barrier). In 124 cases, VASP's r²SCAN barrier on the same structures differed by 0.01 eV on average (0.9%). A site alone was relaxed once from the clean stack's structure, with no search for lower forms. ", "notes": ["In HSE06 the molecule starts bonded to Hf266, 1.16 eV under the separated parts, so the barrier from the start includes freeing it from there.", "In HSE06 and r²SCAN the H that is given off ends bonded to Hf266, and not as a free atom.", "In HSE06 the path passes a well of at least 0.78 eV, so it is more than one step, and only one of its tops was climbed.", "In HSE06, HISS, r²SCAN, r²SCAN+rVV10 and RPBE the end has a hole in the stack's own bands, or on atoms further from the site. Its energy then may depend on this thin cell, so no barrier or reaction energy uses it.", "In LC-ωPBE the end has spin or a change of bonds elsewhere in the stack. Its energy then depends on this thin cell, so no barrier or reaction energy uses it."], "conventions": "The reaction energy is the end's less the start's. Each is this route's own local minimum, with the reactants or the products side by side, and their lowest form can lie well under it. Atoms keep their numbers in the clean stack, but for added ones and the site's own H, which follow those, and z runs across the layers. Each near atom is given in one periodic image, so a bond may cross the cell's edge. An IAO charge is an atom's charge in our DFT code's intrinsic atomic orbitals.", "bonds_in_HSE06": {"broken": ["Hf266–O290", "O290–H292"], "formed": ["Si4–O290", "Hf266–H292"]}, "barrier_eV": {"HSE06": 1.82, "HISS": 1.96, "LC-ωPBE": 1.92, "r²SCAN": 1.77, "r²SCAN+rVV10": 1.78, "RPBE": 1.69}, "eV over the neutral dangling bond alone and H₂O in the gas": {"start": {"HSE06": -1.16, "HISS": -1.29, "LC-ωPBE": -1.21, "r²SCAN": -1.37, "r²SCAN+rVV10": -1.59, "RPBE": -0.72}, "top": {"HSE06": 0.66, "HISS": 0.66, "LC-ωPBE": 0.71, "r²SCAN": 0.4, "r²SCAN+rVV10": 0.19, "RPBE": 0.98}}, "agreement_of_the_functionals": {"spread_of_the_barrier": "0.27 eV, or 15% of HSE06's barrier"}, "paths": {"HSE06": {"distance_along_it_angstrom": [0.0, 2.28, 3.76, 5.93, 7.74, 9.31, 11.36], "uncorrected_energy_eV": [0.0, 0.37, 0.9, 0.13, 0.93, 1.83, 0.23], "lengths_angstrom": {"Si4–O290": [3.94, 3.53, 2.85, 3.72, 2.7, 1.75, 1.6], "Hf266–O290": [2.26, 2.45, 3.75, 2.28, 3.29, 3.55, 4.21], "Hf266–H292": [2.93, 3.32, 3.81, 3.1, 3.6, 2.72, 1.92], "O290–H292": [0.97, 0.97, 0.96, 0.96, 0.96, 1.25, 2.58]}}, "r²SCAN": {"distance_along_it_angstrom": [0.0, 2.49, 3.78, 4.98, 5.89, 7.57, 9.6], "uncorrected_energy_eV": [0.0, 0.49, 1.01, 1.2, 1.01, 1.77, -0.02], "lengths_angstrom": {"Si4–O290": [3.92, 3.53, 2.38, 1.83, 2.38, 1.76, 1.6], "Hf266–O290": [2.25, 2.59, 3.55, 3.7, 3.46, 3.55, 4.2], "Hf266–H292": [2.94, 3.41, 3.86, 3.77, 3.77, 2.73, 1.93], "O290–H292": [0.97, 0.97, 0.97, 0.96, 0.96, 1.24, 2.56]}}}, "hydrogen's_vibrations_in_r²SCAN": {"moving_atoms_with_all_others_held": ["H292"], "harmonic_modes_per_cm": {"start": [485, 1139, 3537], "top": ["809i", 476, 1074], "end": [685, 708, 1476]}, "zero_point_energy_to_add_eV": {"barrier": {"H": -0.224, "D": -0.158}, "reverse_barrier": {"H": -0.082, "D": -0.058}, "reaction_energy": {"H": -0.142, "D": -0.1}}}, "rates": {"about": "Estimates as (kT/h) exp(−barrier/kT), with any zero-point term above, and with no entropy or tunnelling. They are for atoms that already lie as at that end, so the supply of a reactant isn't in them. A barrier under 0.15 eV has none, nor has a path with no top between its ends, or an end that is held or that lies over a dip. The isotope ratio is from the harmonic partition functions of the modes above. An error of 0.1 eV is a factor of 18 at 125 °C, and of 6 at 400 °C.", "forward at 125 °C": {"log10_per_second": {"HSE06": -7.3, "HISS": -9.1, "LC-ωPBE": -8.5, "r²SCAN": -6.7, "r²SCAN+rVV10": -6.8, "RPBE": -5.6}, "spread_in_decades": 3.5, "rate_over_that_with_D_for_every_moving_H": 6.7}, "forward at 400 °C": {"log10_per_second": {"HSE06": 1.2, "HISS": 0.1, "LC-ωPBE": 0.4, "r²SCAN": 1.6, "r²SCAN+rVV10": 1.5, "RPBE": 2.2}, "spread_in_decades": 2.1, "rate_over_that_with_D_for_every_moving_H": 3.1}}, "electrons_in_HSE06": {"gap of Si₀.₇₅Ge₀.₂₅, eV": 0.91, "start": {"iao_charges": {"O290": -0.7, "H291": 0.42, "H292": 0.42, "Si4": 0.54}, "hirshfeld_spins": {"Si4": 0.54}, "localised orbitals over the valence edge of Si₀.₇₅Ge₀.₂₅": [{"eV": -0.72, "spin": "up", "filling": 1.0, "largest_shares": {"Si4": 0.24, "Ge15": 0.06, "Ge10": 0.05, "H291": 0.05}}, {"eV": 0.93, "spin": "down", "filling": 0.0, "largest_shares": {"Si4": 0.39, "Ge10": 0.08, "H291": 0.08, "Ge15": 0.07}}]}, "top": {"iao_charges": {"O290": -0.75, "H291": 0.4, "H292": 0.12, "Si4": 1.04}, "hirshfeld_spins": {"H292": 0.33, "Hf266": 0.29, "O290": 0.14}, "localised orbitals over the valence edge of Si₀.₇₅Ge₀.₂₅": [{"eV": -0.34, "spin": "up", "filling": 1.0, "largest_shares": {"H292": 0.47, "Hf266": 0.14, "O290": 0.12}}]}, "end": {"iao_charges": {"O290": -0.83, "H291": 0.4, "H292": -0.39, "Si4": 1.19}, "hirshfeld_spins": {"Ge15": 0.04, "Ge10": 0.04, "Si27": 0.03, "Ge9": 0.03}}}, "ends_in_HSE06": {"start": [{"atom": "O290", "bonds_angstrom": {"H291": 0.965, "H292": 0.969, "Hf266": 2.256}, "bond_angles_degrees": [109.6, 121.5, 126.2]}, {"atom": "H291", "bonds_angstrom": {"O290": 0.965}}, {"atom": "H292", "bonds_angstrom": {"O290": 0.969}}, {"atom": "Si4", "bonds_angstrom": {"O110": 1.633, "Ge10": 2.369, "Ge15": 2.373}, "bond_angles_degrees": [102.9, 104.7, 112.1]}], "end": [{"atom": "O290", "bonds_angstrom": {"H291": 0.991, "Si4": 1.599}, "bond_angles_degrees": [126.4]}, {"atom": "H291", "bonds_angstrom": {"O290": 0.991}}, {"atom": "H292", "bonds_angstrom": {"Hf266": 1.923}}, {"atom": "Si4", "bonds_angstrom": {"O290": 1.599, "O110": 1.614, "Ge10": 2.397, "Ge15": 2.406}, "bond_angles_degrees": [101.3, 102.9, 106.3, 113.3, 114.1, 117.2]}]}, "near_atoms_in_HSE06_angstrom": {"start": {"H292": [0.92, 0.35, -1.03], "O290": [0.05, -0.02, -0.8], "H291": [-0.05, -0.02, 0.16], "O155": [-2.01, -1.74, -0.33], "Hf266": [-1.24, -1.3, -2.13], "Si4": [-0.25, -0.33, 3.11], "O192": [1.26, -1.81, -2.57], "O152": [0.83, 3.11, 0.32], "O187": [-2.26, 0.52, -2.53], "O199": [2.87, 1.6, -0.63], "O110": [-1.38, -1.43, 2.67], "O134": [2.14, 0.57, -2.81], "O267": [-1.14, 2.67, -2.33], "Si185": [2.45, 2.8, 0.37], "Si224": [-2.66, 2.04, -2.22], "O145": [-0.61, -3.32, -2.21], "O115": [2.76, 2.33, 1.87], "Si166": [2.43, -0.94, -3.33], "Si211": [3.08, 1.79, -2.26], "O219": [-0.89, -0.8, -4.22], "Ge10": [-1.5, 1.24, 4.37], "Ge15": [1.28, -1.54, 4.46], "O210": [2.48, 3.24, -2.55], "Si3": [-2.33, -2.68, 3.12], "Si19": [-2.8, -0.21, 5.8]}, "top, those over 0.1 Å from the start": {"H292": [0.0, 0.0, 0.0], "O290": [-0.24, -0.3, 1.19], "H291": [-0.95, -0.95, 0.84], "O155": [-1.87, -1.77, -0.21], "Si4": [-0.39, -0.43, 2.92], "O192": [1.25, -1.72, -2.46], "O187": [-2.16, 0.55, -2.49], "O110": [-1.58, -1.52, 2.85], "O134": [2.19, 0.65, -2.91], "Ge10": [-1.49, 1.21, 4.26], "Ge15": [1.23, -1.54, 4.32], "Si3": [-2.48, -2.83, 3.2]}, "end, those over 0.1 Å from the start": {"H292": [-0.25, 0.0, -0.88], "O290": [0.39, 0.19, 1.61], "H291": [0.07, 0.05, 0.68], "Hf266": [-1.17, -1.23, -2.04], "Si4": [-0.28, -0.37, 2.94], "O192": [1.26, -1.76, -2.47], "O134": [2.19, 0.63, -2.92]}}, "other_routes_in_r²SCAN": ["Its top lies 0.38 eV under the given one's, and in it Si4–O290 doesn't change as named."], "run_times": ["r²SCAN relaxation in our DFT code (289 atoms): 197 s on 16 vCPUs (AMD EPYC).", "r²SCAN single point with a search for lower states in our DFT code, 2 runs (288 to 289 atoms): 242 to 249 s each on 32 vCPUs (AMD EPYC).", "sketches of the reaction's routes from a model of springs: 2 s on 2 vCPUs (AMD EPYC).", "searches for saddles and their ends with a learned potential, and not DFT (291 atoms): 287 s on one shared H100.", "r²SCAN single point in our DFT code, 4 runs (291 atoms): 109 to 168 s each on 32 vCPUs (AMD EPYC, Intel Xeon).", "r²SCAN relaxation of a reaction's end in our DFT code, 9 runs (288 to 291 atoms): 200 to 997 s each on 32 vCPUs (AMD EPYC, Intel Xeon).", "r²SCAN elastic band in our DFT code, 2 runs (291 atoms): 5,480 to 5,591 s each on 32 vCPUs (AMD EPYC).", "r²SCAN single point with a search for lower states in our DFT code, 3 runs (291 atoms): 20 to 28 s each on one H100.", "HSE06 relaxation in our DFT code (289 atoms): 642 s on 32 vCPUs (AMD EPYC).", "HSE06 single point with a search for lower states in our DFT code, 2 runs (288 to 289 atoms): 63 to 87 s each on one H200.", "HSE06 relaxation of a reaction's end in our DFT code, 2 runs (291 atoms): 38 to 54 s each on one H100.", "HSE06 elastic band in our DFT code (291 atoms): 1,116 s on one H100.", "HSE06 single point with a search for lower states in our DFT code, 3 runs (291 atoms): 70 to 94 s each on one H100.", "HSE06 relaxation of a reaction's end in our DFT code (288 atoms): 38 s on one H200.", "HISS single point with a search for lower states in our DFT code (291 atoms): 3,099 s on 60 vCPUs (Intel Xeon).", "HISS single point with a search for lower states in our DFT code, 3 runs (289 to 291 atoms): 84 to 107 s each on one H100.", "HISS single point with a search for lower states in our DFT code (288 atoms): 79 s on one H200.", "RPBE single point with a search for lower states in our DFT code, 3 runs (291 atoms): 17 to 22 s each on one H100.", "RPBE single point with a search for lower states in our DFT code, 2 runs (288 to 289 atoms): 91 to 196 s each on 32 vCPUs (AMD EPYC).", "r²SCAN+rVV10 single point with a search for lower states in our DFT code, 3 runs (291 atoms): 20 to 29 s each on one H100.", "r²SCAN+rVV10 single point with a search for lower states in our DFT code, 2 runs (288 to 289 atoms): 119 to 217 s each on 32 vCPUs (AMD EPYC).", "LC-ωPBE single point with a search for lower states in our DFT code (291 atoms): 174 s on one H100.", "LC-ωPBE single point with a search for lower states in our DFT code, 2 runs (288 to 289 atoms): 144 to 160 s each on one H200.", "LC-ωPBE single point with a search for lower states in our DFT code, 2 runs (291 atoms): 2,460 to 8,146 s each on 60 vCPUs (AMD EPYC, Intel Xeon).", "r²SCAN displacements of hydrogen in our DFT code, 3 runs (291 atoms): 704 to 1,260 s each on 32 vCPUs (AMD EPYC 9755, Intel Xeon)."]}